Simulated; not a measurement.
{"formula": "Y3Mg9Pd2", "space_group": "Immm", "property": "relaxed structure and formation energy", "method": {"name": "r²SCAN", "program": "dft", "known_error": "On alloys and other crystals with few anions or none in our tests, it missed measured formation enthalpies by 0.05 eV per atom and volumes by 1.5% on average. Its competing phases and elements may have used any of our builds. Put on one zero, their energies agreed within 0.13 meV per atom in nine of ten, but about one magnetic run in fifty ended in another state."}, "notes": ["A learned potential took the relaxation's first steps, and DFT finished it. No distortion of lower symmetry was looked for, except any that an order of spins or orbitals brings, so the crystal may be unstable against one.", "The hull is built from a list of measured and predicted phases of these elements, in the same method. Most of those were relaxed by a learned potential and then loosely by DFT, which in a few left the potential's cell as it was.", "In our tests the cohesive energies of 22 transition metals missed by 0.4 eV per atom on average, and a compound carries its elements' errors in proportion.", "The states at the Fermi level are averaged over about 0.1 eV.", "A label such as Y1 counts that element's sites, in the structure's order.", "The formation energy is relative to hcp Y (ferromagnetic in r²SCAN, unlike the real metal; the moments lower that metal by about 40 meV per Y atom), hcp Mg and fcc Pd (ferromagnetic in r²SCAN, unlike the real metal; the moments lower that metal by about 10 meV per Pd atom).", "Our list of phases has no other structure of this formula, so none was compared."], "values": {"formation_energy_eV_per_atom": -0.242, "energy_above_hull_meV_per_atom": 94, "cohesive_energy_eV_per_atom": 2.81, "band_gap_eV": 0.0, "states_at_fermi_level_per_eV_per_atom": 0.77, "unenhanced_sommerfeld_coefficient_mJ_per_K2_per_mol_of_atoms": 1.82, "density_g_per_cm3": 3.61, "volume_Å3_per_atom": 22.95, "magnetic_order": "none", "dimensions_of_bonding": 3, "is_polar": false, "nearest_neighbours_Å": {"Mg–Pd": 2.77, "Mg–Mg": 2.87, "Y–Pd": 2.94, "Y–Mg": 3.28}, "neighbours": {"Y1": "12 Mg (8 at 3.28 and 4 at 3.39 Å) and 2 Y at 3.65 Å", "Y2": "2 Pd at 2.94 Å (68° apart), 12 Mg at 3.46 to 3.63 Å and 1 Y at 3.65 Å", "Mg1": "4 Mg at 2.87 Å, 4 Pd at 2.95 Å and 4 Y at 3.46 Å", "Mg2": "5 Mg at 2.87 to 3.18 Å, 2 Pd at 3.02 Å and 4 Y (1 at 3.39, 2 at 3.53 and 1 at 3.63 Å)", "Mg3": "1 Pd at 2.77 Å, 5 Mg at 2.88 to 3.20 Å and 4 Y (2 at 3.28 and 2 at 3.52 Å)", "Pd": "8 Mg (2 at 2.77, 2 at 2.95 and 4 at 3.02 Å), 2 Y at 2.94 Å and 1 Pd at 3.28 Å"}, "lowest_mixture_of_other_formulas": [{"formula": "YMg2Pd", "space_group": "Cmcm", "share_of_atoms": 0.429, "formation_energy_eV_per_atom": -0.532, "structure_is_by_analogy": true}, {"formula": "Y2Mg7", "space_group": "Cmcm", "share_of_atoms": 0.321, "formation_energy_eV_per_atom": -0.092, "structure_is_by_analogy": true}, {"formula": "YMg5Pd", "space_group": "Cmcm", "share_of_atoms": 0.25, "formation_energy_eV_per_atom": -0.316, "structure_is_by_analogy": true}], "energy_above_that_mixture_meV_per_atom": 94}, "structure": {"cell": {"a": 4.908, "b": 10.754, "c": 12.173}, "sites": [["Y", "2a", 0, 0, 0], ["Y", "4i", 0, 0, 0.2998], ["Mg", "2d", 0.5, 0, 0.5], ["Mg", "8l", 0, 0.278, 0.1308], ["Mg", "8l", 0, 0.3626, 0.3686], ["Pd", "4h", 0, 0.1525, 0.5]], "relaxed_in": "r²SCAN", "before_relaxation": {"source": "a calculated one from the Alexandria database", "space_group": "Immm", "cell": {"a": 4.894, "b": 10.845, "c": 12.2}, "sites": [["Y", "2a", 0, 0, 0], ["Y", "4i", 0, 0, 0.2978], ["Mg", "2d", 0.5, 0, 0.5], ["Mg", "8l", 0, 0.2788, 0.1312], ["Mg", "8l", 0, 0.3637, 0.368], ["Pd", "4h", 0, 0.1524, 0.5]]}}, "notes_on_the_results": {"notes": ["No lower state came from starting with parallel spins."]}, "run_times": {"relaxation_and_ground_state": ["The learned potential PET-MAD, first guess at the structure, which DFT may not use (14 atoms): 14 s on 4 vCPUs (AMD EPYC).", "r²SCAN single point, 2 runs (14 atoms): 24 s (135 k-points, light settings) and 55 s (45 k-points, spin-polarised) on 4 vCPUs (Intel Xeon).", "r²SCAN single point, 3 runs (14 atoms): from 9 s (320 k-points) to 16 s (135 k-points, spin-polarised, light settings) on 16 vCPUs (AMD EPYC), summing to 34 s.", "r²SCAN relaxation (14 atoms, 135 k-points, 6 steps): 11 s on 16 vCPUs (AMD EPYC).", "r²SCAN single point with band energies (14 atoms, 144 k-points, bands at 114 k-points): 12 s on 16 vCPUs (AMD EPYC).", "Together these used 21 vCPU-minutes."]}}